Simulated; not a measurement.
{"formula": "BaLaAgS3", "space_group": "Pnma", "property": "electric field gradients and quadrupole couplings", "method": {"name": "r²SCAN+rVV10", "program": "dft", "known_error": "In our tests on 74 crystals, 83 quadrupole couplings of various elements lay typically 10% from the measured ones, and within 25% four times in five, though small ones can be far off."}, "notes": ["The gradients are for atoms at rest. Vzz is the tensor's principal value of largest size. A coupling is the size of eQVzz/h, for the isotope's tabulated quadrupole moment Q (Stone, IAEA, INDC(NDS)-0833, 2021). A site's number counts its element's sites in the structure's order.", "The remaining notes are on the crystal's structure and ground state.", "r²SCAN+rVV10 puts Cu's and Ag's filled d levels too high, so such a compound's gap is typically 0.6 to 1.1 eV too narrow, and can close."], "caution": "Some of these results are doubtful; see the notes after them.", "values": {"sites": {"Ag": {"Vzz_1e21_V_per_m2": 5.04, "asymmetry": 0.39}, "Ba": {"Vzz_1e21_V_per_m2": 2.62, "asymmetry": 0.97, "isotope": "137Ba", "quadrupole_coupling_size_MHz": 14.9, "highest_NQR_line_MHz": 8.57}, "La": {"Vzz_1e21_V_per_m2": 3.83, "asymmetry": 0.14, "Vzz_axis": "at 74° to its shortest bond (to S)", "isotope": "139La", "quadrupole_coupling_size_MHz": 19.1, "highest_NQR_line_MHz": 4.08}, "S1": {"Vzz_1e21_V_per_m2": 3.51, "asymmetry": 0.08, "isotope": "33S", "quadrupole_coupling_size_MHz": 5.88, "highest_NQR_line_MHz": 2.95}, "S2": {"Vzz_1e21_V_per_m2": 5.2, "asymmetry": 0.49, "isotope": "33S", "quadrupole_coupling_size_MHz": 8.73, "highest_NQR_line_MHz": 4.54}, "S3": {"Vzz_1e21_V_per_m2": 3.09, "asymmetry": 0.08, "isotope": "33S", "quadrupole_coupling_size_MHz": 5.19, "highest_NQR_line_MHz": 2.6}}}, "structure": {"cell": {"a": 11.448, "b": 4.367, "c": 11.967}, "sites": [["Ag", "4c", 0.2522, 0.25, 0.2163], ["Ba", "4c", 0.1837, 0.25, 0.4993], ["La", "4c", 0.0095, 0.25, 0.8176], ["S", "4c", 0.1017, 0.25, 0.0586], ["S", "4c", 0.2766, 0.25, 0.8127], ["S", "4c", 0.4598, 0.25, 0.149]], "relaxed_in": "r²SCAN+rVV10", "starting_structure": "a calculated one from the Open Quantum Materials Database"}, "ground_state": {"method": "r²SCAN+rVV10", "program": "dft", "energy_above_hull_meV_per_atom": 13, "magnetic_order": "none"}, "notes_on_the_results": {"notes": ["Among the atoms of La, Vzz lies along 2 different directions.", "Where the asymmetry is near 1, Vzz's sign and axis say little.", "The remaining notes are on the crystal's structure and ground state.", "The crystal lies 13 meV per atom above another structure of this formula, one from OQMD in space group Pnma too but with its atoms arranged differently."]}, "run_times": {"this_property": ["r²SCAN+rVV10 single point with electric field gradients (24 atoms, 84 k-points): 20 s on 16 vCPUs (Intel Xeon)."]}}